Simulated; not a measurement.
{"formula": "CdBr2", "space_group": "P6_3mc", "property": "band gap", "method": {"name": "HSE06, without phonons or spin–orbit coupling, but for the values that name the coupling", "program": "dft", "known_error": "In our tests on ten ionic halides to which it gave 4 to 6 eV, HSE06 was 1.1 to 2.6 eV narrower than the measured band gap."}, "notes": ["The change that spin–orbit coupling makes to the gap is from HSE06 made self-consistent with it.", "Coordinates of k are in the reciprocal axes of the conventional cell."], "structure": {"cell": {"a": 3.98, "c": 12.567}, "sites": [["Cd", "2b", "1/3", "2/3", 0], ["Br", "2a", 0, 0, 0.1246], ["Br", "2b", "1/3", "2/3", 0.3753]], "relaxed_in": "r²SCAN+rVV10", "starting_structure": "a calculated one from the Materials Project"}, "values": {"band_gap_eV": 4.06, "gap_type": "direct", "valence_top_at": "Γ", "conduction_bottom_at": "Γ", "least_direct_gap_eV": 4.06, "band_gap_with_spin_orbit_eV": 3.89, "least_direct_gap_with_spin_orbit_eV": 3.89}, "measured": ["Measured on CdBr2 (R-3m): band gap 4.5 eV.", "Measured on CdBr2 (R-3m): optical gap 4.96 eV (lowest exciton absorption band)."], "ground_state": {"method": "r²SCAN+rVV10", "program": "dft", "energy_above_hull_meV_per_atom": 0, "band_gap_eV": 3.45, "magnetic_order": "none"}, "notes_on_the_results": {"notes": ["The valence bands are as high at a point near k = (0.1, 0, 0), to within 0.01 eV."]}, "run_times": {"this_property": ["HSE06 single point with band energies (6 atoms, 50 k-points, bands at 6 k-points): 18 s on 16 vCPUs (AMD EPYC).", "r²SCAN+SOC single point with band energies (6 atoms, 50 k-points, with a search for the band edges over many further k-points): 7 s on 16 vCPUs (AMD EPYC).", "HSE06+SOC single point with band energies (6 atoms, 50 k-points, bands at 1 k-point): 1.8 min on 16 vCPUs (AMD EPYC).", "r²SCAN single point, 2 runs (6 atoms): 6 s (72 k-points) and 8 s (300 k-points) on 4 vCPUs (AMD EPYC).", "r²SCAN single point with band energies, 2 runs (6 atoms, 72 k-points): 6 s (bands at 13 k-points) and 11 s (bands at 64 k-points) on 4 vCPUs (AMD EPYC).", "Together these used 38 vCPU-minutes."]}}